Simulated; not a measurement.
{"formula": "W2Cr3Si", "space_group": "R-3m", "property": "magnetic ordering temperature, exchange couplings and magnons", "method": {"name": "r²SCAN linear response, with a classical Monte Carlo", "program": "The DFT code and UppASD 6.0.2"}, "notes": ["The spins are turned slightly, with all the electrons free to relax, and the energy is mapped on E = −Σ J e·e over pairs of unit vectors, so a positive J favours parallel spins.", "The model leaves out anisotropy, which can hold a collinear order against a small gain.", "The Curie–Weiss temperature is much rougher than an ordering temperature, and can have the wrong sign where couplings compete.", "A coupling's neighbours are the number of such pairs that an atom of its first site has, on average.", "The values leave out spin–orbit coupling.", "The remaining notes are on the crystal's structure and ground state.", "r²SCAN puts the magnetic metals Cr, Fe and Co too low in energy beside many of their compounds, so one that has been made can seem unstable, most of all where that element is among its competing phases."], "caution": "Some of these results are doubtful; see the notes after them.", "structure": {"cell": {"a": 4.722, "c": 11.994}, "sites": [["W", "6c", 0, 0, 0.3765], ["Cr", "9d", 0.5, 0, 0.5], ["Si", "3a", 0, 0, 0]], "relaxed_in": "r²SCAN", "starting_structure": "a calculated one from the Alexandria database"}, "values": {"curie_temperature_K": null, "mean_field_temperature_K": null, "curie_weiss_temperature_K": -143, "model_keeps_the_order": false, "magnon_bandwidth_meV": null, "mean_spins_with_what_they_induce_μB": {"Cr": 0.52}, "chief_couplings": [{"pair": "Cr–Cr", "distance_Å": 2.36, "neighbours": 2.67, "spins": "opposed", "J_meV": -14.5}, {"pair": "Cr–Cr", "distance_Å": 2.36, "neighbours": 1.33, "spins": "parallel", "J_meV": -8.9}, {"pair": "Cr–Cr", "distance_Å": 4.09, "neighbours": 4, "spins": "33% opposed", "J_meV": {"from": -1.3, "to": -0.4}}, {"pair": "Cr–Cr", "distance_Å": 4.22, "neighbours": 4, "spins": "67% opposed", "J_meV": {"from": -1.0, "to": -0.7}}, {"pair": "Cr–Cr", "distance_Å": 4.72, "neighbours": 6, "spins": "44% opposed", "J_meV": {"from": -1.7, "to": 1.7}}, {"pair": "Cr–Cr", "distance_Å": 4.84, "neighbours": 0.667, "spins": "parallel", "J_meV": 3.7}, {"pair": "Cr–Cr", "distance_Å": 4.84, "neighbours": 1.33, "spins": "parallel", "J_meV": 1.6}, {"pair": "Cr–Cr", "distance_Å": 4.84, "neighbours": 4, "spins": "33% opposed", "J_meV": -0.5}, {"pair": "Cr–Cr", "distance_Å": 7.16, "neighbours": 8, "spins": "33% opposed", "J_meV": {"from": 0.3, "to": 0.7}}, {"pair": "Cr–Cr", "distance_Å": 8.25, "neighbours": 12, "spins": "22% opposed", "J_meV": {"from": 0.0, "to": 0.8}}]}, "ground_state": {"method": "r²SCAN", "program": "dft", "energy_above_hull_meV_per_atom": 80, "magnetic_order": "ferrimagnetic", "kind_of_order_is_decided_in_this_method": false}, "notes_on_the_results": {"notes": ["In this calculation it is a metal.", "All of one atom's couplings add up to: Cr +39.4 meV. In such a sum each counts as positive where it favours this order. The model fades them out between 12 and 24 Å, and each sum is of the faded ones, though the chief couplings are given whole. Pairs that the crystal's symmetry relates have different couplings in this order, which no Heisenberg model on a rigid lattice would give. The couplings are therefore averaged, and then add up to: Cr +29.5 meV. In the model, parallel spins lie 36 meV per spin above this order, with the structure held.", "Cooled in UppASD, the model ends in a spiral or canted state, 4.3 meV per spin below this order. That gain is 22.5% of the cooled state's energy. In that state the Cr–Cr pairs at 2.36 Å that are parallel in this order have a mean cosine of −0.48, and the Cr–Cr pairs at 2.36 Å that are opposed in this order have a mean cosine of −0.51. That is for the averaged couplings. With those that were calculated, a small turn lowers this order's energy markedly, so a canted state or another order may lie lower.", "In a classical Monte Carlo (UppASD) the cooled state orders at 72 K, against 151 K in mean field. Since that state isn't the collinear order that was calculated, neither of its temperatures is given as a value. Couplings from small turns may not hold so far from the calculated order, so they suggest only that turning some spins would lower it. Moments this small change their size as they turn, which the model leaves out, so the temperatures may be wrong by a factor of two or more. In a ferrimagnet the Curie–Weiss temperature describes only the susceptibility far above the transition, and says little about the transition itself.", "The response is on a k-mesh of 605 points, with a smearing of 0.1 eV.", "A metal's distant couplings converge slowly. In our test on 142 metals of up to 16 atoms, by the force theorem, a k-mesh 1.5 times as fine, with the couplings faded out by 36 Å, changed the mean-field temperature by a median 1%. It changed those stiffnesses and magnon speeds that we would give as values by a median 3%, and one in ten by over 14%, and it reversed the order's stability against small turns in 9 of the metals.", "The remaining notes are on the crystal's structure and ground state.", "The magnetic order is undecided, since the lowest states are too close to rank with confidence. DFT often gives a metal weak moments that the real one lacks, so this one's may not be real."]}, "run_times": {"this_property": ["r²SCAN single point (12 atoms, 96 k-points, spin-polarised, light settings): 25 s on 4 vCPUs (Intel Xeon).", "r²SCAN single point with exchange couplings (12 atoms, 605 k-points, spin-polarised): 34 min on 16 vCPUs (Intel Xeon).", "UppASD, classical Heisenberg Monte Carlo temperature scan with the model's ground state (6 spins and 6,732 couplings per cell, supercells of some thousands of spins): 11 min on 4 vCPUs (AMD EPYC).", "Together these used 9.7 vCPU-hours."]}}